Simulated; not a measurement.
{"formula": "ThB6", "space_group": "Pm-3m", "property": "Seebeck coefficient against doping and temperature", "of": {"carriers": "holes"}, "method": {"name": "Boltzmann equation at a constant relaxation time, on HSE06's bands with spin–orbit coupling, as our own script fitted them to its levels and r²SCAN's", "program": "The DFT code and BoltzTraP2 26.3.1", "known_error": "In our tests on five undoped semimetals at 300 K, it had the wrong sign in two, and missed the measured coefficients by 8 to 79 μV/K, while it gave another, Fe₂VAl, a false gap of about 1 eV. In later tests with the DFT code on ScAs and WSi₂, whose bands overlap by over 1 eV, it had the right signs, and missed their small coefficients by up to 7 μV/K. Our only test on a doped crystal whose bands overlap by over 0.1 eV in r²SCAN was Cu₃SbSe₄, which is really a semiconductor, and there it missed measured coefficients by up to 370 μV/K."}, "notes": ["Each mass is that of one parabolic band with as many holes and the same conductivity or Seebeck coefficient. Those are of the holes alone, and count the undoped crystal's own among them.", "While one sign of carrier conducts, the coefficient depends on how the relaxation time changes with energy, and not on its length. The second set of values has scattering in proportion to the density of states, which in doped crystals missed measurements by more, nearly always falling short, and sometimes had the wrong sign. Among undoped semimetals it had the measured sign in CoSi, NbP, NbAs, TaAs and ScAs, but on r²SCAN's bands not in Fe₂VAl.", "Doping only moves the Fermi level in the static crystal's bands, which is crude at 10²¹ per cm³. Phonon drag and polarons are left out, and whether the crystal can be so doped or so heated isn't calculated."], "caution": "Some of these results are doubtful; see the notes after them.", "structure": {"cell": {"a": 4.108}, "sites": [["Th", "1a", 0, 0, 0], ["B", "6f", 0.1976, 0.5, 0.5]], "relaxed_in": "r²SCAN", "starting_structure": "a calculated one from the Materials Project"}, "values": {"seebeck_coefficient_microvolt_per_K": null}, "ground_state": {"method": "r²SCAN", "program": "dft", "energy_above_hull_meV_per_atom": 0, "magnetic_order": "none"}, "notes_on_the_results": {"notes": ["The fit to HSE06's levels misses by more than our check allows. The interpolation misses further points by about 17 meV, which is more than our check allows. So the figures are only a guide, and aren't counted as this crystal's values.", "The bands are r²SCAN's, corrected by a fit to HSE06's own levels at 98 k-points. Near the edges the fit misses a point that is left out of it by about 32 meV, on average.", "The bands have an overlap of 2.76 eV, against an overlap of 2.09 eV in r²SCAN with spin–orbit coupling. A narrow gap or an overlap can change much with the method, and these results with it. HSE06 places f bands only roughly, so these results would be unreliable if the narrow f bands of Th lay near a band edge, which this calculation doesn't tell.", "Within 0.3 eV of their top, the valence bands have maxima at a point near k = (0.42, 0.42, 0.42) (8 valleys). Here k is in the reciprocal axes of the conventional cell. Valleys with a barrier of under 15 meV between them count as one.", "BoltzTraP2 interpolated the bands from 719 k-points that symmetry leaves distinct, and misses further points in and around the overlap by about 17 meV.", "If the real crystal has a gap, even HSE06 may leave it too narrow or closed, since the structure was relaxed without one, which can move the bonds that set it.", "The undoped crystal's own electrons and holes change the coefficient by 10 μV/K or more up to 10²¹ per cm³ at 300 K, up to 10²¹ at 600 K and up to 10²¹ at 900 K, and the second set's often at heavier doping and lower temperature too. Those values, of which some even have their sign reversed, hang on the overlap, and on giving electrons and holes the same relaxation time.", "The undoped values hang on the overlap, and the coefficient above all on the assumption that electrons and holes have the same relaxation time. At 300, 600 and 900 K the two sets disagree even in its sign, so the bands alone don't settle it.", "No doping that was calculated gives the coefficient the carriers' own sign, so they have no power factor."]}, "run_times": {"this_property": ["r²SCAN+SOC single point with band energies, 5 runs (7 atoms, 686 k-points): from 4 s (bands at 48 k-points) to 13 s (bands at 250 k-points) on 16 vCPUs (AMD EPYC), summing to 47 s.", "r²SCAN+SOC single point with band energies, 2 runs (7 atoms, 686 k-points): 6 s (bands at 9 k-points) and 8 s (bands at 10 k-points) on 4 vCPUs (Intel Xeon).", "Gaussian-process model of a hybrid's correction to the bands, 5 runs: 2 s each on 4 vCPUs (AMD EPYC), summing to 10 s.", "HSE06+SOC single point with band energies, 4 runs (7 atoms, 5×5×5 k-mesh, light settings): from 21 s to 64 s (both of those: bands at 20 k-points) on 16 vCPUs, summing to 2.6 min.", "BoltzTraP2, band interpolation and Boltzmann transport (7 atoms, 11 bands, 719 irreducible k-points): 48 s on 4 vCPUs (AMD EPYC).", "BoltzTraP2, band interpolation and search for valleys (7 atoms, 11 bands, 719 irreducible k-points): 40 s on 4 vCPUs (AMD EPYC).", "Together these used 61 vCPU-minutes."]}}